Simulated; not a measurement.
{"formula": "Mg2InGa3", "space_group": "C2/c", "property": "orbital make-up of the electronic states", "method": {"name": "r²SCAN, with Löwdin's projections of the states", "program": "our DFT code", "known_error": "In our tests on 61 crystals, our DFT code and VASP agreed within 0.05 eV on a centre and 1 point on a share nine times in ten, but another choice of orbitals often changes a share by 10 to 60% of itself, and typically moves a centre by 0.1 eV, or by 0.3 for an early metal's d and 0.7 for a metal's p."}, "notes": ["Our DFT code projects the states on free atoms' orbitals, made orthogonal by Löwdin's method, and our own script averages over energy, so counts and shares are approximate.", "A shell's centre is the mean energy of the middle 80% of its filled states, over all its element's atoms, and its marks are the means around their 10% and 90% points. Its count includes its share of the bonds, so a formally empty shell has one too.", "Energies are from the Fermi level, and states are counted down to −17 eV. A shell may have gaps between its marks, so its centre is a mean and needn't be a level. Weight in a distant band can pull a mark far out, and the centre too.", "Densities of states are of both spins, and are converged to about 5%, except beside narrow peaks and in dips. Those at the Fermi level are averaged over about 0.1 eV, so beside a steep edge they take in its tail.", "The rest of the states lies in shells that aren't named, such as most elements' outer s, or in no orbital, as between the atoms. Most metals' empty p shells aren't projected on, so their neighbours' counts and shares take in part of that weight.", "These states are calculated without spin–orbit coupling, which would split In 5p."], "values": {"filled_shells": {"In 5s": {"electrons_per_atom": 1.3, "centre_eV": -5.27, "lower_mark_eV": -8.9, "upper_mark_eV": -1.3}, "In 5p": {"electrons_per_atom": 2.4, "centre_eV": -3.37, "lower_mark_eV": -7.9, "upper_mark_eV": -0.6}, "Ga 4s": {"electrons_per_atom": 1.4, "centre_eV": -5.58, "lower_mark_eV": -9.5, "upper_mark_eV": -1.2}, "Ga 4p": {"electrons_per_atom": 2.3, "centre_eV": -3.6, "lower_mark_eV": -8.1, "upper_mark_eV": -0.6}}, "states_at_the_fermi_level_per_eV_per_atom": 0.38, "mean_states_per_eV_per_atom_in_ranges_from_the_fermi_level": {"−1.5 to 0 eV": 0.36, "−0.3 to 0 eV": 0.36, "0 to 0.3 eV": 0.38, "0 to 1.5 eV": 0.38}, "shares_at_the_fermi_level_percent": {"Ga 4p": 49, "In 5p": 16, "Ga 4s": 15, "In 5s": 5, "the rest": 14}, "states_at_the_fermi_level_per_eV_per_atom_of_its_element": {"In 5s": 0.12, "In 5p": 0.37, "Ga 4s": 0.12, "Ga 4p": 0.38}}, "structure": {"cell": {"a": 5.906, "b": 9.109, "c": 9.138, "beta": 104.48}, "sites": [["Mg", "8f", 0.15, 0.1323, 0.1017], ["In", "4e", 0, 0.8643, 0.25], ["Ga", "4e", 0, 0.4008, 0.25], ["Ga", "8f", 0.1482, 0.3802, 0.5624]], "relaxed_in": "r²SCAN", "starting_structure": "a calculated one from the Alexandria database"}, "ground_state": {"method": "r²SCAN", "program": "our DFT code", "energy_above_hull_meV_per_atom": 109, "magnetic_order": "none"}, "notes_on_the_results": {"notes": ["Within 1.5 eV of the Fermi level the density of states, per eV and atom and averaged over about 0.1 eV, is highest (0.41) at +1.15 eV. Within 1.5 eV of the Fermi level it is lowest (0.34) at −1.15 eV."]}, "run_times": {"this_property": ["Our DFT code, r²SCAN single point with density of states (12 atoms, 256 k-points, 1,568-point k-mesh for the density of states): 79 s on 16 vCPUs (Intel Xeon)."]}}